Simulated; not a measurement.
{"formula": "Ag2NiGeS4", "space_group": "P1", "property": "band gap", "method": {"name": "HSE06, without phonons or spin–orbit coupling", "program": "dft", "known_error": "In our tests on 44 magnetic insulators of 3d metals, HSE06 missed the measured gap, mostly an edge of absorption, by 0.7 eV on average, and was usually too wide."}, "notes": ["Whether the gap is direct is judged in the zone of the magnetic cell, which is twice as large as the crystal's primitive cell and folds its bands.", "HSE06 can open a false gap in a magnetic chalcogenide, pnictide or intermetallic compound of V, Cr, Fe, Co or Ni that is really a metal, or make a real gap far too wide: in one of our tests three times the measured one.", "The remaining notes are on the crystal's structure and ground state.", "r²SCAN can choose the wrong magnetic order, or give one to a crystal that really has none."], "values": {"band_gap_eV": 1.83, "gap_type": "indirect", "least_direct_gap_eV": 1.91}, "structure": {"cell": {"a": 5.552, "b": 5.744, "c": 6.432, "alpha": 65.47, "beta": 65.23, "gamma": 89.07}, "sites": [["Ag", "1a", 0, 0, 0], ["Ag", "1a", 0.2428, 0.7345, 0.5073], ["Ni", "1a", 0.4727, 0.5144, 0.9991], ["Ge", "1a", 0.7551, 0.2625, 0.4943], ["S", "1a", 0.1318, 0.166, 0.2567], ["S", "1a", 0.435, 0.9021, 0.732], ["S", "1a", 0.6397, 0.5945, 0.2348], ["S", "1a", 0.8254, 0.3792, 0.7589]], "relaxed_in": "r²SCAN", "starting_structure": "a calculated one from the Alexandria database"}, "ground_state": {"method": "r²SCAN", "program": "dft", "energy_above_hull_meV_per_atom": 16, "band_gap_eV": 0.47, "magnetic_order": "antiferromagnetic"}, "notes_on_the_results": {"notes": ["The remaining notes are on the crystal's structure and ground state.", "The crystal's relaxation began in space group I-4 with 8 atoms in the primitive cell, and didn't keep that symmetry."]}, "run_times": {"this_property": ["HSE06 single point with band energies (16 atoms, 24 k-points, bands at 8 k-points, spin-polarised): 6.7 min on 16 vCPUs (Intel Xeon).", "PBEsol+U single point (16 atoms, 12 k-points, spin-polarised): 47 s on 4 vCPUs (Intel Xeon).", "PBEsol+U single point (16 atoms, 12 k-points, spin-polarised): 5 s on 16 vCPUs (Intel Xeon).", "PBEsol+U search for the lowest filling of the orbitals (16 atoms, 12 k-points, spin-polarised, light settings): 34 s on 4 vCPUs (Intel Xeon).", "HSE06 single point with band energies (16 atoms, 24 k-points, bands at 8 k-points, spin-polarised): 12 min on 16 vCPUs (Intel Xeon).", "Together these used 5.2 vCPU-hours."]}}